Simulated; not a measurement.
{"formula": "Sc2IrAl3", "space_group": "R-3m", "property": "plasma frequency and Fermi velocity", "method": {"name": "r²SCAN", "program": "The DFT code and BoltzTraP2 26.3.1", "known_error": "In our tests on 28 metals, its plasma frequencies missed the measured ones by 13% in the median and were mostly too high, most of all in the magnets Fe and FeSn, at 1.7 and 2.6 times the measured."}, "notes": ["BoltzTraP2 interpolated the bands from 1469 irreducible k-points. The sums over the Fermi surface are at 300 K, without spin–orbit coupling. The plasma frequency is Drude's, unscreened. All electrons are taken to have one mean free path λ, which isn't calculated. Correlations that make electrons heavier are left out."], "caution": "The crystal's structure or ground state is in some doubt; see the notes after the results.", "values": {"plasma_frequency_eV": 4.28, "rms_fermi_velocity_1e5_m_per_s": 4.5, "resistivity_times_mean_free_path_1e-16_ohm_m2": 12.8, "lowest_plasma_frequency_eV": 4.18, "highest_plasma_frequency_eV": 4.48, "resistivity_times_mean_free_path_along_best_axis_1e-16_ohm_m2": 11.1, "resistivity_times_mean_free_path_along_worst_axis_1e-16_ohm_m2": 14.0}, "structure": {"cell": {"a": 5.271, "c": 12.731}, "sites": [["Sc", "6c", 0, 0, 0.373], ["Ir", "3a", 0, 0, 0], ["Al", "9d", 0.5, 0, 0.5]], "relaxed_in": "r²SCAN", "starting_structure": "a calculated one from the Alexandria database"}, "ground_state": {"method": "r²SCAN", "program": "dft", "energy_above_hull_meV_per_atom": 56, "magnetic_order": "none"}, "notes_on_the_results": {"notes": ["The plasma frequency is 4.18 eV in the ab plane and 4.48 along c, with a root mean square of 4.28. On their own k-mesh, these sums have 0.59 states per eV and atom at the Fermi level.", "The resistivity times λ is 14.0 × 10⁻¹⁶ Ω m² in the ab plane and 11.1 along c, with a harmonic mean of 12.8.", "The remaining notes are on the crystal's structure and ground state.", "The crystal lies 56 meV per atom above another structure of this formula, one from OQMD in space group P6_3/mmc."]}, "run_times": {"this_property": ["r²SCAN single point with band energies, 5 runs (6 atoms, 432 k-points): from 10 s (bands at 85 k-points) to 29 s (bands at 231 k-points) on 4 vCPUs (Intel Xeon), summing to 99 s.", "r²SCAN single point with band energies, 2 runs (6 atoms, 432 k-points): 14 s (bands at 1,469 k-points) and 15 s (bands at 580 k-points) on 16 vCPUs (Intel Xeon).", "BoltzTraP2, band interpolation and Boltzmann transport, 4 runs (6 atoms, 4 bands): from 5 s (85 irreducible k-points) to 13 s (1,469 irreducible k-points) on 4 vCPUs (Intel Xeon), summing to 29 s.", "Together these used 16 vCPU-minutes."]}}